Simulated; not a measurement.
{"formula": "Mg8Ag2In", "space_group": "C2/m", "property": "orbital make-up of the electronic states", "method": {"name": "r²SCAN, with Löwdin's projections of the states", "program": "our DFT code", "known_error": "In our tests on 61 crystals, our DFT code and VASP agreed within 0.05 eV on a centre and 1 point on a share nine times in ten, but another choice of orbitals often changes a share by 10 to 60% of itself, and typically moves a centre by 0.1 eV, or by 0.3 for an early metal's d and 0.7 for a metal's p."}, "notes": ["Our DFT code projects the states on free atoms' orbitals, made orthogonal by Löwdin's method, and our own script averages over energy, so counts and shares are approximate.", "A shell's centre is the mean energy of the middle 80% of its filled states, over all its element's atoms, and its marks are the means around their 10% and 90% points. Its count includes its share of the bonds, so a formally empty shell has one too.", "Energies are from the Fermi level, and states are counted down to −12 eV, or −17 for In 5s and In 5p. A shell may have gaps between its marks, so its centre is a mean and needn't be a level. Weight in a distant band can pull a mark far out, and the centre too.", "Densities of states are of both spins, and are converged to about 5%, except beside narrow peaks and in dips. Those at the Fermi level are averaged over about 0.1 eV, so beside a steep edge they take in its tail.", "These states are calculated without spin–orbit coupling, which would split In 5p."], "caution": "Some of these results are doubtful; see the notes after them.", "values": {"filled_shells": {"Ag 4d": {"electrons_per_atom": 9.9, "centre_eV": -5.61, "lower_mark_eV": -5.9, "upper_mark_eV": -5.2}, "In 5s": {"electrons_per_atom": 1.7, "centre_eV": -5.69, "lower_mark_eV": -7.5, "upper_mark_eV": -2.1}, "In 5p": {"electrons_per_atom": 3.8, "centre_eV": -2.39, "lower_mark_eV": -5.0, "upper_mark_eV": -0.6}}, "states_at_the_fermi_level_per_eV_per_atom": 0.36, "mean_states_per_eV_per_atom_in_ranges_from_the_fermi_level": {"−1.5 to 0 eV": 0.35, "−0.3 to 0 eV": 0.37, "0 to 0.3 eV": 0.34, "0 to 1.5 eV": 0.35}, "shares_at_the_fermi_level_percent": {"In 5p": 14, "In 5s": 2, "Ag 4d": 1, "the rest": 83}, "states_at_the_fermi_level_per_eV_per_atom_of_its_element": {"Ag 4d": 0.019, "In 5s": 0.071, "In 5p": 0.57}}, "structure": {"cell": {"a": 7.947, "b": 12.812, "c": 5.036, "beta": 109.35}, "sites": [["Mg", "4g", 0, 0.2317, 0], ["Mg", "4i", 0.3942, 0, 0.1996], ["Mg", "8j", 0.203, 0.1209, 0.6017], ["Ag", "4h", 0, 0.3069, 0.5], ["In", "2a", 0, 0, 0]], "relaxed_in": "r²SCAN", "starting_structure": "a calculated one from the Alexandria database"}, "ground_state": {"method": "r²SCAN", "program": "our DFT code", "energy_above_hull_meV_per_atom": 79, "magnetic_order": "none"}, "notes_on_the_results": {"notes": ["Within 1.5 eV of the Fermi level the density of states, per eV and atom and averaged over about 0.1 eV, is highest (0.41) at +0.60 eV. Within 1.5 eV of the Fermi level it is lowest (0.31) at −1.00 eV.", "The rest of the states lies in shells that aren't named, such as most elements' outer s, or in no orbital, as between the atoms. At the Fermi level it is so large that the named shells are a poor description. Most metals' empty p shells aren't projected on, so their neighbours' counts and shares take in part of that weight."]}, "run_times": {"this_property": ["Our DFT code, r²SCAN single point with density of states (11 atoms, 288 k-points, 1,400-point k-mesh for the density of states): 63 s on 16 vCPUs (Intel Xeon)."]}}